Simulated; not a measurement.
{"formula": "Mg14NiFeO16", "space_group": "P4/mmm", "property": "electric field gradients and quadrupole couplings", "method": {"name": "r²SCAN+U (U = 2.4 eV on Ni and 2.5 eV on Fe)", "program": "our DFT code", "known_error": "In our tests on 74 crystals, none a known magnet or with a U, 83 quadrupole couplings lay typically 10% from the measured ones, but small ones can be far off, and in four salts with nearly degenerate d orbitals Fe's Mössbauer splittings were mostly 1.6 to 3 times too large."}, "notes": ["The gradients are for atoms at rest. Vzz is the tensor's principal value of largest size. A coupling is the size of eQVzz/h, for the isotope's tabulated quadrupole moment Q (Stone, IAEA, INDC(NDS)-0833, 2021). A site's number counts its element's sites in the structure's order.", "The gradient at Ni is less sure than the known error says. In our repeats of gradients over 0.3 × 10²¹ V/m² that passed our other checks, our DFT code's and VASP's sizes differed by over a quarter at 17 of 48 sites of Ni and 12 of 44 of Ir, against 4% of all others.", "The gradients are those of the magnetic state, whose order, uneven filling of the orbitals or slight distortion can give a site a gradient or an asymmetry that the structure's symmetry forbids. Where it makes a site's atoms differ, the largest is given. An NQR line leaves out the hyperfine field of that order, which would split it.", "The remaining notes are on the crystal's structure and ground state.", "In our tests on oxides, the gap in r²SCAN with a U missed measured ones by 0.5 eV on average, and was about as often too wide as too narrow.", "r²SCAN+U can choose the wrong magnetic order, or give one to a crystal that really has none."], "caution": "The crystal's structure or ground state is in some doubt; see the notes after the results.", "values": {"sites": {"Mg1": {"Vzz_1e21_V_per_m2": -0.63, "asymmetry": 0.71, "Vzz_axis": "at right angles to c (towards a neighbouring O)", "isotope": "25Mg", "quadrupole_coupling_size_MHz": 3.02, "highest_NQR_line_MHz": 0.837}, "Mg2": {"Vzz_1e21_V_per_m2": 0.186, "asymmetry": 0.52, "Vzz_axis": "at right angles to c", "isotope": "25Mg", "quadrupole_coupling_size_MHz": 0.897, "highest_NQR_line_MHz": 0.257}, "Mg3": {"Vzz_1e21_V_per_m2": -0.137, "asymmetry": 0.17, "Vzz_axis": "along c (towards a neighbouring O)", "isotope": "25Mg", "quadrupole_coupling_size_MHz": 0.661, "highest_NQR_line_MHz": 0.197}, "Mg4": {"Vzz_1e21_V_per_m2": 0.161, "asymmetry": 0.57, "Vzz_axis": "at right angles to c (towards a neighbouring O)", "isotope": "25Mg", "quadrupole_coupling_size_MHz": 0.774, "highest_NQR_line_MHz": 0.22}, "Ni": {"Vzz_1e21_V_per_m2": 0.187, "asymmetry": 0.0, "isotope": "61Ni", "quadrupole_coupling_size_MHz": 0.734, "highest_NQR_line_MHz": 0.367}, "Fe": {"Vzz_1e21_V_per_m2": 18.8, "asymmetry": 0.0}, "O1": {"Vzz_1e21_V_per_m2": 4.94, "asymmetry": 0.0, "isotope": "17O", "quadrupole_coupling_size_MHz": 3.06, "highest_NQR_line_MHz": 0.918}, "O2": {"Vzz_1e21_V_per_m2": 2.6, "asymmetry": 0.0, "isotope": "17O", "quadrupole_coupling_size_MHz": 1.61, "highest_NQR_line_MHz": 0.484}, "O3": {"Vzz_1e21_V_per_m2": 0.32, "asymmetry": 0.03, "isotope": "17O", "quadrupole_coupling_size_MHz": 0.199, "highest_NQR_line_MHz": 0.06}, "O4": {"Vzz_1e21_V_per_m2": 0.161, "asymmetry": 0.48, "isotope": "17O", "quadrupole_coupling_size_MHz": 0.1, "highest_NQR_line_MHz": 0.029}, "O5": {"Vzz_1e21_V_per_m2": 2.4, "asymmetry": 0.07, "isotope": "17O", "quadrupole_coupling_size_MHz": 1.49, "highest_NQR_line_MHz": 0.446}, "O6": {"Vzz_1e21_V_per_m2": 1.1, "asymmetry": 0.69, "isotope": "17O", "quadrupole_coupling_size_MHz": 0.682, "highest_NQR_line_MHz": 0.19}}}, "structure": {"cell": {"a": 8.44, "c": 4.2}, "sites": [["Mg", "2e", 0, 0.5, 0.5], ["Mg", "4k", 0.2495, 0.2495, 0.5], ["Mg", "4l", 0.2485, 0, 0], ["Mg", "4n", 0.2471, 0.5, 0], ["Ni", "1b", 0, 0, 0.5], ["Fe", "1d", 0.5, 0.5, 0.5], ["O", "1a", 0, 0, 0], ["O", "1c", 0.5, 0.5, 0], ["O", "2f", 0, 0.5, 0], ["O", "4j", 0.2502, 0.2502, 0], ["O", "4m", 0.2502, 0, 0.5], ["O", "4o", 0.2436, 0.5, 0.5]], "relaxed_in": "r²SCAN+U (U = 2.4 eV on Ni and 2.5 eV on Fe)", "starting_structure": "a calculated one from the Materials Project"}, "ground_state": {"method": "r²SCAN+U", "program": "our DFT code", "energy_above_hull_meV_per_atom": 10, "magnetic_order": "antiferromagnetic"}, "notes_on_the_results": {"notes": ["The remaining notes are on the crystal's structure and ground state.", "The lowest calculated mixture of competing phases rests on the fitted energy of Ni, with which that metal's compounds are usually off by 0.1 eV for each of its atoms, and seldom by over 0.3. Alloys and other metal-rich compounds of Ni are left out in r²SCAN+U, and one of them might lower the mixture.", "The electrons with a U may settle in several states, and this is the lowest that a search found in this cell."]}, "run_times": {"this_property": ["Our DFT code, r²SCAN+U single point with electric field gradients (64 atoms, 5×5×5 k-mesh, spin-polarised): 71 s on 16 vCPUs (Intel Xeon)."]}}